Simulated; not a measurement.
{"formula": "BaNdGaO4", "space_group": "P2_12_12_1", "property": "point defect", "of": {"defect": "Ba vacancy"}, "method": {"name": "HSE06 supercell at one k-point, with the atoms held where r²SCAN left them after a search in PBEsol, and corrected for its size", "program": "VASP 6.6.1, with our DFT code for the band gap and the permittivities, and pydefect 0.10.1 for the correction", "known_error": "This sort of defect wasn't checked systematically, but donors' levels deeper than 0.1 eV were 0.3 eV from measured ones on average, and anion vacancies' 0.5 eV; it binds localised holes less deeply than our study in r²SCAN, by up to 2 eV in the widest gaps."}, "notes": ["Charges from +4 to −2 were calculated, in a supercell of 112 atoms whose images lie 12.2 Å apart. There, at one mean-value k-point, away from Γ, VASP relaxed 59 defect structures with PBEsol, and then, with r²SCAN, the best at each charge that the defect held. A relaxation stops, often at its first step in the second functional, once it is predicted to gain under 4 meV more in the first or 8 meV in the second, and that gain is counted. One that runs out of steps may have up to 50 meV left. The size correction (after Kumagai and Oba) uses a static permittivity of 17.2 to 19.2 by axis.", "At a charge of 0 or above, the vacancy's holes can bond the anions around it in many ways. So further starting structures brought those anions together, or moved one towards the empty site. The most promising new structures, if any, were also relaxed in r²SCAN, and count where it finds them clearly lower. A still lower one isn't ruled out.", "Only the nearest neighbours are listed, so longer bonds may be left out.", "The remaining notes are on the crystal's structure and ground state.", "Nd is calculated as trivalent, with its 4f electrons held in the core, so their moment and levels are left out. Its PAW file is pslibrary's, regenerated with an added f projector that was set by agreement with VASP.", "The gap in r²SCAN is usually too narrow, but the 4f levels that are left out, above all Pr's and Tb's, can really lie inside a wide gap, and make the real one narrower still."], "caution": "Some of these results are doubtful; see the notes after them.", "values": {"host_band_gap_eV": 5.47, "stable_charges": [2, 0, -2], "further_charges_may_be_stable": true, "transition_levels": [{"charges": "+2/0", "above_valence_band_eV": 0.46, "below_conduction_band_eV": 5.02}, {"charges": "0/-2", "above_valence_band_eV": 1.29, "below_conduction_band_eV": 4.18}]}, "structure": {"cell": {"a": 5.861, "b": 7.113, "c": 9.942}, "sites": [["Ba", "4a", 0.0058, 0.0797, 0.4211], ["Nd", "4a", 0.0136, 0.2476, 0.7996], ["Ga", "4a", 0.0134, 0.5347, 0.4172], ["O", "4a", 0.0009, 0.9017, 0.9227], ["O", "4a", 0.1648, 0.7504, 0.4707], ["O", "4a", 0.2436, 0.4469, 0.3036], ["O", "4a", 0.2445, 0.9859, 0.183]], "relaxed_in": "r²SCAN", "starting_structure": "a measured one from the Crystallography Open Database"}, "ground_state": {"method": "r²SCAN", "program": "our DFT code", "energy_above_hull_meV_per_atom": 0, "magnetic_order_without_4f_moments": "none"}, "notes_on_the_results": {"notes": ["VASP then ran HSE06 on five of the defect's structures and on the perfect cell, with the atoms held. Those are the states that were stable in r²SCAN or might become so, and the hybrid hasn't tested any other charge. The valence-band top is the perfect cell's highest level, moved by r²SCAN's step from its k-point to the true top, and the gap of 5.5 eV is HSE06's by our DFT code. The 4f electrons of Nd are held in the core, so any band edge, level or trapping that they would bring is left out.", "As the Fermi level rises through the gap, the defect's charge goes from +2 to 0, then −2. (+2/0) lies 0.46 eV above the valence-band top and 5.02 eV below the conduction-band bottom. It takes more than one electron at once (negative U), and there the charge +1 lies 0.93 eV higher. (0/−2) lies 1.29 eV above the valence-band top and 4.18 eV below the conduction-band bottom. It takes more than one electron at once (negative U), and there the charge −1 lies 0.43 eV higher.", "Counting from the valence-band top, the study from r²SCAN's energies, in the same gap, has (+2/0) at 0.34 eV; (0/−1) at 1.15 eV; (−1/−2) at 1.20 eV. That study's energy at a charge of −1 isn't plain r²SCAN's, whose self-interaction tends to spread a carrier. The trapped hole's energy is taken from its orbital, as calculated in the same structure without that carrier.", "At a charge of −2, its 7 nearest O (at first 2.57 to 3.02 Å away) move about 0.15 Å outwards. At a charge of 0, one O atom nearby moves 1.6 Å, and then has 1 O at 1.51 Å. At a charge of +2, one O atom nearby moves 1.7 Å, and then has 1 O at 1.51 Å, while 2 other O atoms move 1.0 to 1.6 Å, and 4 atoms have between them formed 2 O–O bonds of 1.51 Å.", "At a charge of 0, HSE06 leaves a force of 1.0 eV/Å, net of any in the perfect cell, on an atom, so that state might gain up to some tenths of an eV by relaxing. With self-interaction taken out, the study in r²SCAN traps a hole 1.20 eV from the valence-band top, at a charge of −1. Methods can differ by half an eV or more on such a carrier, even on one structure.", "The study in r²SCAN has these doubts, which the hybrid hasn't tested. With the Fermi level at the valence-band top, Nd on Ba's site and a distant vacancy of Nd together cost 1.5 eV less, so there this vacancy may turn into such a pair.", "In the study in r²SCAN, the last hole at a charge of +2 is bound hardly more deeply, if at all, than one that traps itself in the perfect crystal, which gains 0.59 eV with its self-interaction avoided. So it may belong or pass to the host, and that charge may not be stable. HSE06 often makes so wide a gap too narrow, by a few tenths of an eV or, in the widest, by over 2 eV, so levels may lie further from one edge or both than is given, and one just inside the true gap may be missed."]}, "run_times": {"this_property": ["Our DFT code, r²SCAN single point (28 atoms, 24 k-points): 18 s on 4 vCPUs (AMD EPYC).", "Our DFT code, HSE06 single point with band energies (28 atoms, 18 k-points, bands at 2 k-points): 4.8 min on 16 vCPUs (Intel Xeon).", "Our DFT code, r²SCAN single point with band energies (28 atoms, 60 k-points, bands at 4 k-points): 39 s on 4 vCPUs (AMD EPYC).", "Our DFT code, r²SCAN DFPT Γ-point phonons, permittivity and Born charges with their ground state (28 atoms, 24 k-points, 96-point k-mesh for the field's response in a reduced basis): 17 min on 16 vCPUs (AMD EPYC).", "pydefect, finite-size charge corrections, 51 runs: 2 to 8 s each on 4 vCPUs, summing to 2.6 min.", "Its runs, timed or not, include those on the perfect crystal, and the semilocal search for the defect's structures."]}}